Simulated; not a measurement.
{"formula": "SrCaCu2O4", "space_group": "I4/mmm", "property": "electronic permittivity and Born charges", "method": {"name": "HSE06 perturbation theory, with the ions held, on the structure from r²SCAN, in its magnetic order", "program": "dft", "known_error": "In our tests of HSE06 on 15 magnetic insulators, beside four in which it gave no value or didn't finish, the electronic permittivity was typically 6% from the measured one, and no crystal's mean error was much over 10%, except in two compounds of Eu, whose values were 20 and 51% too high."}, "notes": ["The indices and the reflectance, at normal incidence, hold well below the gap and above the vibrations, and the polarisability is by Clausius and Mossotti's relation. A single permittivity is a mean over directions, and the single index and the reflectance follow from the mean electronic permittivity. The principal indices are listed lowest first, and the birefringence is their spread.", "Tensors have x along a and y in the plane of a and b, and a Born tensor is that of the atom at its site's listed position, with a row for each direction of the field.", "The remaining notes are on the crystal's structure and ground state.", "r²SCAN can choose the wrong magnetic order, or give one to a crystal that really has none."], "caution": "Some of these results are doubtful; see the notes after them.", "structure": {"cell": {"a": 5.484, "c": 6.623}, "sites": [["Sr", "2a", 0, 0, 0], ["Ca", "2b", 0, 0, 0.5], ["Cu", "4d", 0, 0.5, 0.25], ["O", "8f", 0.25, 0.25, 0.25]], "relaxed_in": "r²SCAN", "starting_structure": "a calculated one from the Alexandria database"}, "values": {"electronic_permittivity": 4.93, "refractive_index": 2.22, "principal_refractive_indices": [1.915, 2.358, 2.358], "birefringence": 0.443, "reflectance_below_the_gap": 0.144, "electronic_polarisability_Å3_per_formula_unit": 13.5, "electronic_permittivity_tensor": [[5.56, 0, 0], [0, 5.56, 0], [0, 0, 3.67]], "born_charges_e": [{"site": "Sr", "mean": 2.47, "tensor": [[2.28, 0, 0], [0, 2.28, 0], [0, 0, 2.85]]}, {"site": "Ca", "mean": 2.43, "tensor": [[2.25, 0, 0], [0, 2.25, 0], [0, 0, 2.78]]}, {"site": "Cu", "mean": 1.92, "tensor": [[2.68, 0, 0], [0, 2.68, 0], [0, 0, 0.42]]}, {"site": "O", "mean": -2.19, "tensor": [[-2.47, 0.66, -0.03], [0.66, -2.47, -0.03], [-0.05, -0.05, -1.62]]}]}, "ground_state": {"method": "r²SCAN", "program": "dft", "energy_above_hull_meV_per_atom": 26, "magnetic_order": "antiferromagnetic"}, "notes_on_the_results": {"notes": ["Where the gap without exact exchange is narrow or closed, as it is here, HSE06's electronic permittivity can be far off.", "The structure's stability wasn't tested in HSE06. In PBEsol+U a vibration at Γ is imaginary, at 127i cm⁻¹.", "The remaining notes are on the crystal's structure and ground state.", "Without a U, the gap in r²SCAN of a compound with moments on an open d shell can be several times too narrow."]}, "run_times": {"this_property": ["HSE06 single point (8 atoms, 72 k-points, spin-polarised): 21 s on 16 vCPUs (AMD EPYC).", "HSE06 DFPT permittivity and Born charges with their ground state (8 atoms, 72 k-points, further k-points of its own for the field's response, spin-polarised): 3.2 min on 16 vCPUs (AMD EPYC).", "Together these used 57 vCPU-minutes."]}}